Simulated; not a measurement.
{"title": "SiH₄(g) + Cl* → H* + SiH₃Cl(g), at a surface Si atom on Cl-covered Si(001)-2×1, with one P atom just under the site", "sort": "exchange with a surface group", "process": "epitaxy on Si from the vapour, or its doping, pretreatment or contamination", "equation": "SiH₄(g) + Cl* → H* + SiH₃Cl(g)", "surface": "Cl-covered Si(001)-2×1, with one P atom just under the site: rows of dimers, eight to a cell. Each dangling bond bears Cl. The site is a surface Si atom. In the equation, * marks a group on the surface.", "molecules": ["silane"], "series": [{"series": "exchange with a surface group, as a guest atom changes (reaction: SiH₄(g) + Cl* → H* + SiH₃Cl(g); crystal: Si; face: (001)-2×1; cover of the other sites: Cl; at a surface Si atom)", "what_changes": "a guest atom", "here": "with one P atom just under the site"}, {"series": "exchange with a surface group, as the reaction changes (crystal: Si; face: (001)-2×1; cover of the other sites: Cl; a guest atom: with one P atom just under the site; at a surface Si atom)", "what_changes": "the reaction", "here": "SiH₄(g) + Cl* → H* + SiH₃Cl(g)"}], "method": {"slab": "The slab has 7 atomic layers, and was built at the bulk's r²SCAN+rVV10 lattice constants. Its lowest two layers are held, as is the underside's ending of H. The top's reconstruction and cover were chosen, and weren't tested against others. For this record DFT relaxed all but the 64 held atoms of the slab's 160 (Si₁₁₁PH₃₂Cl₁₆), in a periodic cell of 15.37 by 15.37 Å at 90° (2.36 nm²) that is 27.5 Å high.", "dft": "Plane-wave PAW DFT in our DFT code, with a cutoff of 510 eV (around which the plane waves fade out), the single k-point (0.25, 0.25), Gaussian smearing of 0.02 eV and a dipole correction. Each gas is one molecule in a box, at the same cutoff. Structures were converged on r²SCAN+rVV10's own forces, to 0.03 eV/Å unless a doubt says otherwise, by our optimiser, in which a learned potential only chooses the next point. Each energy is then a single point with a search for lower electronic states, magnetic ones included. The values in HSE06-D3(BJ), rev-vdW-DF2 and RPBE are such single points on r²SCAN+rVV10's structures, and not those methods' own minima or saddles. RPBE has no dispersion term, so can put a state that dispersion binds, as it does a large adsorbed molecule, far too high.", "search": "Paths were searched with the potential PET-MAD (PET-MAD-S 1.6, learned from r²SCAN without spin), with D3(BJ) added. From 1 choice of reacting atoms it relaxed 108 poses with the bonds half made, tried to climb from 15 of them to saddles, and drove the bonds from 10 other starts, and found 11 paths, repeats included. 2 of the lowest paths were then tried in DFT. The record gives one that runs downhill from the gas if there is one, and otherwise the lowest, preferring those without side reactions. Each saddle has a negative curvature in DFT, and was followed down on both sides. A lower path, or another reaction altogether, may exist. Any barrier between the gas and the path's start wasn't searched for in DFT.", "zero_point_terms": "They are harmonic, from the vibrations of 10 atoms at and around the reacting bonds, with all the others held. Each is for r²SCAN+rVV10's own states, and needn't suit a method whose value is between others."}, "known_errors": ["This sort of step hasn't been checked against measurements. Where 17 of our saddles' energies from the gas were set against experiments, mostly for small molecules on silicon and metals, r²SCAN+rVV10 was off by 0.38 eV on average (70% of their mean size), and too low in 16. On the same structures the error was 0.30 eV (55%) in rev-vdW-DF2, 0.28 eV (51%) in RPBE.", "In 94 random steps of this kind, a second search with two to four times the tries found a path more than 0.1 eV lower, or one with no barrier, in 6, where barriers averaged 1.0 eV. Six slower ones hadn't ended, and neither search can find a mechanism that wasn't among its routes.", "On our structures, mostly of non-metals, VASP's single points repeated 133 of r²SCAN+rVV10's barriers to 0.008 eV on average (1% of their mean size), and 159 reaction energies to 0.012 eV (1%). A finer k-mesh moved such values by under 0.01 eV on average (under 1%), and by 0.17 eV at most.", "Energies are electronic ones, extrapolated to no smearing, with no zero-point, thermal or entropy terms and no spin–orbit coupling. They hold for this slab and coverage, and the slab's size wasn't varied for this case."], "doubts": ["Some of these results are doubtful; see the notes after them."], "reacting_bonds": {"site_and_mechanism": "the two bonds swap partners", "bonds_to_form": ["H162–Si11", "Si161–Cl159"], "bonds_to_break": ["H162–Si161", "Si11–Cl159"]}, "outcome": "One saddle was found on the path.", "values": [{"quantity": "barrier", "definition": "The energy of the saddle less that of the path's start.", "eV": {"r²SCAN+rVV10": 1.54, "HSE06-D3(BJ)": 1.56, "rev-vdW-DF2": 1.45, "RPBE": 1.92}, "agreement": "The slab's 3 methods with dispersion span 0.11 eV, or 7% of r²SCAN+rVV10's value.", "zero_point_term_to_add_eV": {"r²SCAN+rVV10": 0.0}}, {"quantity": "saddle's energy from the gas", "definition": "The energy of the saddle less that of the reactants apart. It's negative where the saddle lies below the gas's level.", "eV": {"r²SCAN+rVV10": 1.41, "HSE06-D3(BJ)": 1.39, "rev-vdW-DF2": 1.32, "RPBE": 2.0}, "agreement": "The slab's 3 methods with dispersion agree on the sign, and span 0.09 eV, or 6% of r²SCAN+rVV10's value. RPBE, without dispersion, has the same sign as r²SCAN+rVV10.", "zero_point_term_to_add_eV": {"r²SCAN+rVV10": 0.04}}, {"quantity": "reverse barrier", "definition": "The energy of the saddle less that of the path's end.", "eV": {"r²SCAN+rVV10": 1.21, "HSE06-D3(BJ)": 1.25, "rev-vdW-DF2": 1.09, "RPBE": 1.05}, "agreement": "The slab's 3 methods with dispersion span 0.16 eV, or 13% of r²SCAN+rVV10's value.", "zero_point_term_to_add_eV": {"r²SCAN+rVV10": -0.04}}, {"quantity": "largest rise", "definition": "Each method's own largest rise from one state to a later one, between the reactants and the products, among the states that it calculated. In r²SCAN+rVV10 it's from the path's start to the saddle.", "eV": {"r²SCAN+rVV10": 1.54, "HSE06-D3(BJ)": 1.56, "rev-vdW-DF2": 1.45, "RPBE": 2.0}, "agreement": "The slab's 3 methods with dispersion span 0.11 eV, or 7% of r²SCAN+rVV10's value.", "zero_point_term_to_add_eV": {"r²SCAN+rVV10": 0.0}}, {"quantity": "adsorption energy", "definition": "The energy of the path's start less that of the reactants apart. It's negative where the gas binds, before it reacts. Only places near the reacting sites were searched.", "eV": {"r²SCAN+rVV10": -0.13, "HSE06-D3(BJ)": -0.18, "rev-vdW-DF2": -0.13, "RPBE": 0.08}, "agreement": "The slab's 3 methods with dispersion agree on the sign, and span 0.05 eV, or 38% of r²SCAN+rVV10's value. RPBE, without dispersion, has the opposite sign to r²SCAN+rVV10.", "zero_point_term_to_add_eV": {"r²SCAN+rVV10": 0.03}}, {"quantity": "reaction energy", "definition": "The energy of the products apart less that of the reactants apart. It's negative where the step releases energy. The surface after was relaxed from this path's end, and may not be in its lowest form.", "eV": {"r²SCAN+rVV10": 0.0, "HSE06-D3(BJ)": 0.05, "rev-vdW-DF2": 0.02, "RPBE": -0.2}, "agreement": "The slab's 3 methods with dispersion span 0.05 eV.", "zero_point_term_to_add_eV": {"r²SCAN+rVV10": 0.04}}, {"quantity": "reaction energy before anything leaves", "definition": "The energy of the path's end less that of the reactants apart.", "eV": {"r²SCAN+rVV10": 0.2, "HSE06-D3(BJ)": 0.14, "rev-vdW-DF2": 0.23, "RPBE": 0.95}, "agreement": "The slab's 3 methods with dispersion agree on the sign, and span 0.09 eV, or 45% of r²SCAN+rVV10's value. RPBE, without dispersion, has the same sign as r²SCAN+rVV10.", "zero_point_term_to_add_eV": {"r²SCAN+rVV10": 0.07}}, {"quantity": "desorption energy of what leaves", "definition": "The energy of the products apart less that of the path's end. It includes the surface's relaxation afterwards, and no barrier to it was searched for.", "eV": {"r²SCAN+rVV10": -0.2, "HSE06-D3(BJ)": -0.09, "rev-vdW-DF2": -0.2, "RPBE": -1.15}, "agreement": "The slab's 3 methods with dispersion agree on the sign, and span 0.11 eV, or 55% of r²SCAN+rVV10's value. RPBE, without dispersion, has the same sign as r²SCAN+rVV10.", "zero_point_term_to_add_eV": {"r²SCAN+rVV10": -0.04}}], "rate_constants": {"about": "log₁₀ of rates in s⁻¹ over one saddle at one site, by harmonic transition-state theory. Each takes its method's energies, and r²SCAN+rVV10's quantum vibrations of the atoms that the zero-point terms cover, with those under 50 cm⁻¹ raised to that. The spread is that of the methods with dispersion. It isn't the whole error, since tunnelling, other paths, anharmonic motion and the other atoms' entropy are left out. None is given where a barrier is too low for the theory, or from a molecule that the method binds by under 3kT. They haven't been checked against measurements, and aren't rates of growth or etching.", "tables": [{"of": "From the gas over the saddle. It's for a free site and an ideal gas at 1 Torr, and holds while adsorbed molecules mostly desorb again. None is given where they would mostly fill the site.", "rates": [{"celsius": 400, "log10_per_second": {"r²SCAN+rVV10": -8.1, "HSE06-D3(BJ)": -7.9, "rev-vdW-DF2": -7.4, "RPBE": -12.5}, "spread_in_decades": 0.7}, {"celsius": 600, "log10_per_second": {"r²SCAN+rVV10": -5.5, "HSE06-D3(BJ)": -5.3, "rev-vdW-DF2": -5.0, "RPBE": -8.9}, "spread_in_decades": 0.5}, {"celsius": 800, "log10_per_second": {"r²SCAN+rVV10": -3.8, "HSE06-D3(BJ)": -3.7, "rev-vdW-DF2": -3.4, "RPBE": -6.6}, "spread_in_decades": 0.4}, {"celsius": 1000, "log10_per_second": {"r²SCAN+rVV10": -2.6, "HSE06-D3(BJ)": -2.5, "rev-vdW-DF2": -2.3, "RPBE": -5.0}, "spread_in_decades": 0.3}]}]}, "notes": ["HSE06-D3(BJ)'s values are less sure, since the program warned of the surface before the step, the path's start, the saddle, the path's end and the surface after the step (gap may close)."], "states": {"about": "All of these are r²SCAN+rVV10's, unless a key names another method. An atom's number is its place in the cell, and a bonded neighbour is any atom within about 1.3 times the sum of the covalent radii, which at a saddle can be a mere contact. Energies count from the surface before the step, with any arriving gas far away. An imaginary wavenumber is from DFT's curvature along a direction that the optimiser's model gave, so its size is a lower limit. Stiff vibrations are the harmonic ones above 1300 cm⁻¹, of the atoms around the reacting bonds alone. Bader's charges are left out where their basins were doubtful, and on a slab with covalent bonds between like atoms, where their signs can mislead. Löwdin's are on another scale, and are too positive by the electrons that their orbitals miss, as their mean shows. Atoms' moments are Hirshfeld's. A slab's gap and edges are those of the whole thin slab at its k-points, surface states and underside included, so they aren't the material's own. Those points omit Γ, so they can overstate even the slab's gap, and serve only to compare states. Where a molecule has no bound empty level, its LUMO is a state of its box. The dipole is the whole cell's, and is positive where its positive end is on top.", "in_order": [{"state": "the surface before the step", "is": "a minimum", "lengths_Å": {"Si11–Cl159": 2.05}, "bonded_neighbours_Å": {"Si11": "Cl159 2.05, Si27 2.33, Si12 2.40, P23 2.33", "Cl159": "Si11 2.05"}, "loewdin_charges_e": {"Si11": 0.42, "Cl159": -0.19, "mean of all atoms": 0.04}, "moments_muB": {"cell": 1.0}, "gap_eV": {"r²SCAN+rVV10": 0.15, "HSE06-D3(BJ)": 0.32}, "band_edges_from_the_vacuum_eV": {"r²SCAN+rVV10": {"highest_filled": -4.74, "lowest_empty": -4.58}, "HSE06-D3(BJ)": {"highest_filled": -4.78, "lowest_empty": -4.46}}, "dipole_e_Å": -1.17}, {"state": "the arriving gas", "is": "a molecule of SiH₄", "lengths_Å": {"H162–Si161": 1.48}, "stiff_vibrations_per_cm": [2237, 2242, 2243, 2244], "bonded_neighbours_Å": {"Si161": "H164 1.48, H163 1.48, H162 1.48, H165 1.48", "H162": "Si161 1.48"}, "loewdin_charges_e": {"Si161": 0.56, "H162": -0.08, "mean of all atoms": 0.05}, "homo_lumo_gap_eV": {"r²SCAN+rVV10": 8.81, "HSE06-D3(BJ)": 9.0}}, {"state": "the path's start", "is": "a minimum", "energy_eV": -0.13, "lengths_Å": {"H162–Si11": 4.54, "Si161–Cl159": 4.41, "H162–Si161": 1.48, "Si11–Cl159": 2.05}, "stiff_vibrations_per_cm": [2233, 2235, 2237, 2250], "bonded_neighbours_Å": {"Si11": "Cl159 2.05, Si27 2.33, Si12 2.40, P23 2.34", "Cl159": "Si11 2.05", "Si161": "H162 1.48, H163 1.48, H165 1.48, H164 1.48", "H162": "Si161 1.48"}, "loewdin_charges_e": {"Si11": 0.42, "Cl159": -0.18, "Si161": 0.54, "H162": -0.09, "mean of all atoms": 0.04}, "moments_muB": {"cell": 1.0}, "gap_eV": {"r²SCAN+rVV10": 0.16, "HSE06-D3(BJ)": 0.33}, "dipole_e_Å": -1.19}, {"state": "the saddle", "is": "a saddle", "energy_eV": 1.41, "lengths_Å": {"H162–Si11": 1.62, "Si161–Cl159": 2.36, "H162–Si161": 1.78, "Si11–Cl159": 2.33}, "angles_deg": {"Si161–H162–Si11": 127, "Cl159–Si11–H162": 76, "H162–Si161–Cl159": 72, "Si11–Cl159–Si161": 81}, "imaginary_wavenumber_per_cm": 301, "stiff_vibrations_per_cm": [1644, 2204, 2214, 2276], "bonded_neighbours_Å": {"Si11": "H162 1.62, Cl159 2.33, Si27 2.34, Si12 2.44, P23 2.47", "Cl159": "Si11 2.33, Si161 2.36", "Si161": "H165 1.47, H164 1.48, H163 1.48, H162 1.78, Cl159 2.36", "H162": "Si11 1.62, Si161 1.78"}, "loewdin_charges_e": {"Si11": 0.34, "Cl159": -0.2, "Si161": 0.73, "H162": -0.13, "mean of all atoms": 0.04}, "moments_muB": {"cell": 1.0}, "gap_eV": {"r²SCAN+rVV10": 0.11, "HSE06-D3(BJ)": 0.26}, "dipole_e_Å": -0.88}, {"state": "the path's end", "is": "a minimum", "energy_eV": 0.2, "lengths_Å": {"H162–Si11": 1.48, "Si161–Cl159": 2.07, "H162–Si161": 2.79, "Si11–Cl159": 3.48}, "stiff_vibrations_per_cm": [2247, 2250, 2265, 2274], "bonded_neighbours_Å": {"Si11": "H162 1.48, P23 2.33, Si27 2.33, Si12 2.38", "Cl159": "Si161 2.07", "Si161": "H164 1.47, H163 1.48, H165 1.48, Cl159 2.07", "H162": "Si11 1.48"}, "loewdin_charges_e": {"Si11": 0.24, "Cl159": -0.26, "Si161": 0.76, "H162": -0.05, "mean of all atoms": 0.04}, "moments_muB": {"cell": 1.0}, "gap_eV": {"r²SCAN+rVV10": 0.14, "HSE06-D3(BJ)": 0.3}, "dipole_e_Å": -0.87}, {"state": "the surface after the step", "is": "a minimum", "lengths_Å": {"H162–Si11": 1.49}, "stiff_vibrations_per_cm": [2199], "bonded_neighbours_Å": {"Si11": "H162 1.49, P23 2.32, Si27 2.34, Si12 2.40", "H162": "Si11 1.49"}, "loewdin_charges_e": {"Si11": 0.23, "H162": -0.02, "mean of all atoms": 0.04}, "moments_muB": {"cell": 1.0}, "gap_eV": {"r²SCAN+rVV10": 0.14, "HSE06-D3(BJ)": 0.3}, "band_edges_from_the_vacuum_eV": {"r²SCAN+rVV10": {"highest_filled": -4.69, "lowest_empty": -4.55}, "HSE06-D3(BJ)": {"highest_filled": -4.72, "lowest_empty": -4.42}}, "dipole_e_Å": -1.12}, {"state": "the leaving gas", "is": "a molecule of SiH₃Cl", "lengths_Å": {"Si161–Cl159": 2.05}, "stiff_vibrations_per_cm": [2247, 2256, 2257], "bonded_neighbours_Å": {"Cl159": "Si161 2.05", "Si161": "H165 1.48, H164 1.48, H163 1.48, Cl159 2.05"}, "loewdin_charges_e": {"Cl159": -0.26, "Si161": 0.8, "mean of all atoms": 0.06}, "homo_lumo_gap_eV": {"r²SCAN+rVV10": 7.31, "HSE06-D3(BJ)": 7.87}}]}, "structures": {"about": "Positions in Å of the reacting groups and the atoms that hold them, with the vacuum along +z. The slab is periodic in its plane, so two bonded atoms may be printed a cell apart. The minima and saddles are r²SCAN+rVV10's.", "the path's start": "Si11 8.41 7.70 14.85; Si12 10.81 7.69 14.92; P23 7.83 5.76 13.67; Si27 7.77 9.63 13.71; Cl159 7.57 7.54 16.71; Si161 10.13 9.10 19.95; H162 9.29 9.64 18.86; H163 11.54 9.45 19.71; H164 9.69 9.67 21.24; H165 9.99 7.62 19.99", "the saddle": "Si11 8.41 7.78 15.04; Si12 10.84 7.66 14.94; P23 7.83 5.79 13.70; Si27 7.79 9.63 13.74; Cl159 6.47 7.26 16.23; Si161 7.85 7.98 18.02; H162 8.65 8.44 16.50; H163 8.58 9.20 18.45; H164 6.61 7.96 18.83; H165 8.64 6.75 18.18", "the path's end": "Si11 8.49 7.70 14.86; Si12 10.86 7.69 14.89; P23 7.85 5.75 13.75; Si27 7.79 9.61 13.73; Cl159 5.79 6.18 16.45; Si161 6.23 7.02 18.29; H162 8.07 7.59 16.28; H163 6.28 8.48 18.12; H164 5.17 6.60 19.23; H165 7.54 6.48 18.70"}, "notes_on_the_results": {"doubts": ["The products apart lie below the path's end, so the surface or the molecule has rearranged, and the desorption energy is no plain binding energy."]}, "run_times": ["relaxations with the learned potential PET-MAD and D3(BJ) (160 atoms): 29 s on 8 vCPUs (AMD EPYC).", "search for the step's paths with the learned potential PET-MAD and D3(BJ) (165 atoms): 2,086 s on 16 vCPUs (Intel Xeon).", "r²SCAN+rVV10 relaxation in our DFT code, with the learned potential PET-MAD choosing the steps, 3 runs (160 to 165 atoms): 200 to 350 s each on 16 vCPUs (AMD EPYC, Intel Xeon).", "r²SCAN+rVV10 single point in our DFT code, with a search for lower electronic states, 6 runs (160 to 165 atoms): 150 to 420 s each on 16 vCPUs (AMD EPYC, Intel Xeon).", "r²SCAN+rVV10 relaxation of a molecule in our DFT code, with the learned potential PET-MAD choosing the steps, 2 runs (5 atoms): 19 to 28 s each on 8 vCPUs (AMD EPYC).", "r²SCAN+rVV10 single point of a molecule in our DFT code, with a search for lower electronic states, 2 runs (5 atoms): 20 to 24 s each on 8 vCPUs (AMD EPYC).", "r²SCAN+rVV10 search for saddles and their ends in our DFT code, with the learned potential PET-MAD choosing the steps (165 atoms): 2,137 s on 16 vCPUs (AMD EPYC).", "rev-vdW-DF2 single point of a molecule in our DFT code, with a search for lower electronic states, 2 runs (5 atoms): 10 to 17 s each on 8 vCPUs (AMD EPYC).", "RPBE single point of a molecule in our DFT code, with a search for lower electronic states, 2 runs (5 atoms): 6 to 11 s each on 8 vCPUs (AMD EPYC).", "HSE06-D3(BJ) single point of a molecule in our DFT code, with a search for lower electronic states, 2 runs (5 atoms): 15 to 22 s each on 8 vCPUs (AMD EPYC).", "rev-vdW-DF2 single point in our DFT code, with a search for lower electronic states (160 atoms): 208 s on 16 vCPUs (AMD EPYC).", "RPBE single point in our DFT code, with a search for lower electronic states (160 atoms): 168 s on 16 vCPUs (AMD EPYC).", "HSE06-D3(BJ) single point in our DFT code, with a search for lower electronic states (160 atoms): 29 s on one H200.", "rev-vdW-DF2 single points on 4 structures in our DFT code, with a search for lower electronic states (165 atoms): 883 s on 16 vCPUs (Intel Xeon).", "RPBE single points on 4 structures in our DFT code, with a search for lower electronic states (165 atoms): 655 s on 16 vCPUs (AMD EPYC).", "HSE06-D3(BJ) single points on 4 structures in our DFT code, with a search for lower electronic states (165 atoms): 93 s on one H200.", "r²SCAN+rVV10 force constants by finite differences in our DFT code, 5 runs (160 to 165 atoms): 1,077 to 2,743 s each on 16 vCPUs (AMD EPYC, Intel Xeon).", "r²SCAN+rVV10 force constants by finite differences in our DFT code, 2 runs (5 atoms): 48 to 91 s each on 8 vCPUs (AMD EPYC)."]}